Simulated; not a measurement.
{"formula": "SrScRh6B4", "space_group": "Pmmm", "property": "plasma frequency and Fermi velocity", "method": {"name": "r²SCAN", "program": "The DFT code and BoltzTraP2 26.3.1", "known_error": "In our tests on 28 metals, its plasma frequencies missed the measured ones by 13% in the median and were mostly too high, most of all in the magnets Fe and FeSn, at 1.7 and 2.6 times the measured."}, "notes": ["BoltzTraP2 interpolated the bands from 1530 irreducible k-points. The sums over the Fermi surface are at 300 K, without spin–orbit coupling. The plasma frequency is Drude's, unscreened. All electrons are taken to have one mean free path λ, which isn't calculated. Correlations that make electrons heavier are left out.", "These are the figures of the magnetic order that is given, and can change much with that order."], "caution": "The crystal's structure or ground state is in some doubt; see the notes after the results.", "values": {"plasma_frequency_eV": 3.21, "rms_fermi_velocity_1e5_m_per_s": 4.17, "resistivity_times_mean_free_path_1e-16_ohm_m2": 22.2, "lowest_plasma_frequency_eV": 2.81, "highest_plasma_frequency_eV": 3.81, "resistivity_times_mean_free_path_along_best_axis_1e-16_ohm_m2": 16.0, "resistivity_times_mean_free_path_along_worst_axis_1e-16_ohm_m2": 29.0, "spin_polarisation_of_current_percent": 7}, "structure": {"cell": {"a": 2.912, "b": 5.571, "c": 9.621}, "sites": [["Sr", "1a", 0, 0, 0], ["Sc", "1g", 0, 0.5, 0.5], ["Rh", "1d", 0.5, 0, 0.5], ["Rh", "1f", 0.5, 0.5, 0], ["Rh", "4v", 0.5, 0.2582, 0.2617], ["B", "2q", 0, 0, 0.3321], ["B", "2r", 0, 0.5, 0.1665]], "relaxed_in": "r²SCAN", "starting_structure": "a calculated one, made by putting other elements into a structure from the Materials Project or the Crystallography Open Database and relaxing it with the learned potential PET-OMat"}, "ground_state": {"method": "r²SCAN", "program": "dft", "energy_above_hull_meV_per_atom": 15, "magnetic_order": "ferromagnetic", "kind_of_order_is_decided_in_this_method": false}, "notes_on_the_results": {"notes": ["The plasma frequency is 3.81 eV along a, 2.92 along c and 2.81 along b, with a root mean square of 3.21.", "The resistivity times λ is 16.0 × 10⁻¹⁶ Ω m² along a, 26.4 along b and 29.0 along c, with a harmonic mean of 22.2.", "The mean plasma frequency is 2.35 eV for the majority spin and 2.19 eV for the minority spin, which add in squares. In these sums the two spins have 0.16 and 0.13 states per eV and atom, with root-mean-square velocities of 4.13 and 4.23 × 10⁵ m/s. With one relaxation time, the current's spin polarisation is 7%, in favour of the majority spin.", "The remaining notes are on the crystal's structure and ground state.", "The magnetic order is undecided, since the lowest states are too close to rank with confidence. DFT often gives a metal weak moments that the real one lacks, so this one's may not be real."]}, "run_times": {"this_property": ["r²SCAN single point with band energies, 10 runs (12 atoms, 560 k-points, spin-polarised): from 22 s (bands at 100 k-points) to 43 s (bands at 231 k-points) on 16 vCPUs (AMD EPYC), summing to 5.6 min.", "BoltzTraP2, band interpolation and Boltzmann transport, 4 runs (12 atoms, 18 bands): from 8 s (231 irreducible k-points) to 22 s (1,530 irreducible k-points) on 4 vCPUs (AMD EPYC), summing to 49 s.", "Together these used 93 vCPU-minutes."]}}